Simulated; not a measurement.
{"film": "amorphous In–Ga oxide (In:Ga = 2:1)", "defect": "one added H", "method": "Plane-wave PAW DFT in VASP 6.6.1, with the potentials In_d, Ga_d_GW, Zn, O and H, at 450 eV, in a periodic amorphous cell of about 72 metal atoms, made self-consistent at the one k-point (¼, ¼, ¼). Each run begins with a rough one in PBEsol, which in a charged cell gives a BRMIX warning, as it starts from neutral atoms. Every run is a single point at a structure that r²SCAN relaxed in our DFT code, in a cell that a learned potential had quenched. A defect's structure is a minimum from a search about one site. It needn't be the lowest there, nor its charge the stable one. The cell has one defect for about 100 O, and a uniform background cancels any charge. Its O are matched to the perfect film's by the least movement, which also names any vacant site, and a distance from the defect is from the nearest of that site and its H. r²SCAN and LAK are meta-GGAs, and HSE06 is a screened hybrid. A quadrupole coupling, as NMR sees it, is C_Q = eQV_zz/h, where V_zz is the largest principal value in size of the electric field gradient at the nucleus, with the atoms at rest and no spin. η is that tensor's asymmetry, from 0 to 1, and near 1 the sign of C_Q means little. Q is 2.85783 for ²H, −25.58 for ¹⁷O, 772 for ¹¹⁵In, 107 for ⁷¹Ga and 122 for ⁶⁷Zn, in mb (Pyykkö, Mol. Phys. 116, 1328, 2018), the last good to 8%. The cores are frozen, so their polarisation is left out. The atoms described are any H, any hydroxyl's O, the nearest metal to any H on metal and, where electrons are trapped, the nearby metal or pair of metals whose spheres gain most s electrons in r²SCAN. Beside an H, those must also match the metals that hold the electrons in our DFT code. If that leaves no O or no metal, the most changed one is added, which is that within 4 Å whose 1s level the defect moves most, up or down. In, Ga and Zn count as bonded to O within 2.65, 2.35 and 2.5 Å, and to H within 2.45, 2.2 and 2.25, and H to O within 1.3.", "film's_making": "The film is modelled by 8 cubic, periodic and stoichiometric cells of 180 atoms, with no surface and no hydrogen of their own. A learned potential cooled each from a melt, at 10 K/ps from 1,900 to 700 K, at no pressure. r²SCAN relaxed the cells to zero pressure, though a cube keeps a shear stress of about 1 GPa, and aged them: it put a vacancy (neutral, and +2) or a proton at each O, or a hydride beside each metal atom, relaxed, undid that and relaxed again, and kept any form that was over 0.04 eV lower with no O–O or metal–metal bond. A wider search can still find lower ones. A sputtered or ALD film isn't made so, and its structure may differ.", "known_errors": "Against PySCF's r²SCAN with all electrons in 11 small molecules, the gradients at In, Ga and Zn were on average 10 to 12% too small with the usual potentials, and 2 to 4% with semicore ones, which free the next s and p shells. With either they were about 4% too small at O, and 3% too large at H. In four cells of amorphous InGaZnO₄, semicore potentials raised In's by 10%, Ga's by 9% and Zn's by 4%. No value here is corrected for that. In five defects' cells with the usual potentials, a cutoff of 600 eV or four k-points moved an element's in r²SCAN by under 1% on average. No larger cell was tried, and no second code has repeated a film.", "lab_check": "Against seven measured couplings of Zn, Ga and O in crystalline oxides and hydroxides, r²SCAN's median miss was 20%, which misses our bar of 15%, LAK's 20% and HSE06's 18%. r²SCAN's were 20 to 26% too small at three Ga, 43% at the one Zn, and up to 17% too large at three O. With semicore potentials, which we tried afterwards, its median miss was 18%. We found none at In or H, or in a film.", "series": "Quadrupole couplings: added H atoms in amorphous In–Ga oxide (In:Ga = 2:1)", "cell": {"name": "cell 1, site 159", "atoms_with_no_defect": "In48 Ga24 O108", "side_Å": 13.25, "film's_density_g/cm³": 6.44}, "charge": "−1", "hydrogen_is": "a hydroxyl", "atoms_within_4_Å_of_the_defect_or_described_below,_by_their_numbers_in_this_cell,_xyz_in_Å": "H 180: 0.00 0.00 0.00; O 176: -0.86 0.44 0.30; O 80: 1.34 -0.46 -0.79; Ga 53: -0.62 2.23 -0.52; In 23: -1.04 -0.27 2.48; In 6: -2.58 -0.85 -0.45; In 10: 0.20 -1.69 -2.22; O 128: -1.53 -0.54 -2.30; O 139: 0.74 -1.46 2.29; O 116: 0.35 1.97 -2.11; O 90: -1.91 -1.95 1.37; O 154: 0.68 2.98 0.73; O 166: -0.35 -3.04 -0.73; In 40: 2.20 1.00 -2.10; Ga 55: 2.90 -1.40 -0.46; In 38: 0.08 -3.04 1.22; O 159: -0.08 1.53 2.96; O 153: 3.24 1.92 -0.41; Ga 70: 2.50 2.65 1.07; Ga 50: -0.39 3.21 2.26; In 29: -2.88 3.49 -0.25", "about_this_form": ["In r²SCAN this form's highest filled level lies over the conduction edge or within 0.3 eV of it, so in a larger cell the band may take its electrons.", "Its H is bonded as at charge +1, and metals nearby trap the two further electrons. Except in Ga-rich films with no In, such forms nearly always lie over their site's form at +1 in HSE06, even with the Fermi level at the conduction edge."], "nuclei": [{"nucleus": "²H of atom 180", "is": "a hydroxyl's H", "neighbours_(and_how_many_O_each_metal_has)": "nearest O at 1.009 and 1.62 Å; its O has Ga at 1.98 Å (3 O), In at 2.28 Å (5 O), In at 2.30 Å (6 O)", "C_Q_MHz": {"r²SCAN": 0.175, "LAK": 0.173, "HSE06": 0.176}, "η": {"r²SCAN": 0.07, "LAK": 0.08, "HSE06": 0.07}}, {"nucleus": "¹⁷O of atom 176", "is": "a hydroxyl's O", "neighbours_(and_how_many_O_each_metal_has)": "Ga at 1.98 Å (3 O), In at 2.28 Å (5 O), In at 2.30 Å (6 O); H at 1.009 Å", "from_the_defect_Å": 1.01, "in_the_perfect_film": "Ga at 1.81 Å (4 O), In at 2.09 Å (5 O), In at 2.13 Å (6 O)", "moved_from_there_Å": 0.57, "in_the_perfect_film_in_r²SCAN": {"C_Q_MHz": 5.96, "η": 0.44}, "C_Q_MHz": {"r²SCAN": 4.24, "LAK": 4.25, "HSE06": 4.21}, "η": {"r²SCAN": 0.8, "LAK": 0.95, "HSE06": 0.8}}, {"nucleus": "⁷¹Ga of atom 53", "is": "a metal with a share of the trapped electrons", "neighbours": "O at 1.88, 1.95 and 1.98 Å; nearest metal In at 2.60 Å", "from_the_defect_Å": 2.37, "in_the_perfect_film": "O at 1.81, 1.86, 1.88 and 1.88 Å; nearest metal In at 3.11 Å", "moved_from_there_Å": 1.3, "s_electrons_gained_in_r²SCAN": 0.14, "in_the_perfect_film_in_r²SCAN": {"C_Q_MHz": 16.9, "η": 0.7}, "C_Q_MHz": {"r²SCAN": -18.9, "LAK": -21.0, "HSE06": -20.9}, "η": {"r²SCAN": 0.46, "LAK": 0.43, "HSE06": 0.44}}, {"nucleus": "¹¹⁵In of atom 29", "is": "a metal with a share of the trapped electrons", "neighbours": "O at 2.10, 2.15, 2.25 and 2.27 Å; nearest metal Ga at 2.60 Å", "from_the_defect_Å": 4.53, "in_the_perfect_film": "O at 2.07, 2.08, 2.11, 2.11 and 2.43 Å; nearest metal In at 3.09 Å", "moved_from_there_Å": 0.63, "s_electrons_gained_in_r²SCAN": 0.1, "in_the_perfect_film_in_r²SCAN": {"C_Q_MHz": -209, "η": 0.69}, "C_Q_MHz": {"r²SCAN": -313, "LAK": -323, "HSE06": -342}, "η": {"r²SCAN": 0.86, "LAK": 0.83, "HSE06": 0.83}}], "other_atoms_within_4_Å": {"columns": "the atom (and its neighbours), its distance from the defect in Å, C_Q in MHz in the perfect film in r²SCAN, the same here in r²SCAN, LAK and HSE06, and η here in r²SCAN", "rows": ["O 80 (In2Ga) 1.62 3.49 2.23 2.08 2.31 0.89", "In 23 (6 O) 2.71 113 197 197 208 0.46", "In 6 (5 O) 2.75 241 139 135 146 0.44", "In 10 (5 O) 2.80 230 -126 -125 -132 0.55", "O 128 (In3, was In2Ga) 2.82 5.29 6.06 5.65 6.32 0.29", "O 139 (In3) 2.82 3.32 3.34 3.06 3.51 0.31", "O 116 (InGa2) 2.91 6.02 5.29 4.92 5.47 0.25", "O 90 (In4) 3.05 2.77 2.91 2.81 3.04 0.60", "O 154 (Ga3, was InGa2) 3.14 5.54 5.32 4.95 5.44 0.39", "O 166 (In3) 3.15 5.08 4.70 4.31 4.98 0.13", "In 40 (6 O) 3.20 -243 -189 -187 -198 0.79", "Ga 55 (4 O) 3.25 19.2 18.6 18.8 19.5 0.88", "In 38 (5 O) 3.28 210 258 256 272 0.87", "O 159 (In2Ga) 3.33 5.43 5.66 5.24 5.89 0.25", "O 153 (In2Ga) 3.79 4.95 5.16 4.79 5.37 0.45", "Ga 70 (4 O) 3.79 25.7 18.0 18.1 18.7 0.81", "Ga 50 (4 O) 3.95 -9.3 14.3 14.2 14.9 0.49"]}, "run_times": ["r²SCAN ground state, with core levels and field gradients, in VASP, 2 runs (180 to 181 atoms): 768 to 1,201 s each on 16 vCPUs (AMD EPYC).", "LAK ground state, with core levels and field gradients, in VASP (181 atoms): 913 s on 16 vCPUs (AMD EPYC).", "HSE06 ground state, with core levels and field gradients, in VASP (181 atoms): 2,800 s on 16 vCPUs (Intel Xeon)."]}